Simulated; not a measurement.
{"formula": "CdTe", "space_group": "F-43m", "property": "a dopant's or impurity's charge states, levels and formation energy", "of": {"defect": "Cu on Cd's site"}, "series": ["Guests on Cd's site in CdTe (F-43m)", "Cu on Cd's site in different crystals"], "results": {"r²SCAN+rVV10": {"method": {"name": "r²SCAN+rVV10 supercell at one k-point, searched from several starting structures in PBEsol, corrected for its size, and set against HSE06's band edges, with the energies of the states that are stable or nearly so from a larger supercell of 128 atoms at four k-points", "program": "VASP 6.6.1 for the supercells and the alignment of the band edges, and our DFT code for the host's permittivities, gap in HSE06 and competing phases, with our own scripts for the search, the relaxations and the size correction", "known_error": "As it's run here, against 45 measured levels of 3d metals on a site (19 in Si or Ge), this method was 0.21 eV off on average, or 17% of the gap (101% at worst), and mostly too high, where guessing mid-gap is 24% off. Any that it didn't find in the gap (8) count as at its edge. That missed our pass mark, since it often mistook the change from one guest to another. As it's run here, 30 levels of 3d metals were 0.19 eV from measured ones on average, or 22% of their mean depth, and mostly too high. Any that it didn't find in the gap (1) count as at its edge. The tests of the method as it's run here weren't blind: the calculation, and our rules for which values count, were refined after results on those cases had been seen, though nothing was fitted to them. With earlier builds and no larger supercell, a blind test passed our mark on 28 levels of Ti to Cu, nearly all in tetrahedral semiconductors, whose depths were 0.18 eV from measured ones on average (21% of the mean depth), though both in gaps of over 3.5 eV were 0.8 eV too high. Localised holes have come out as much as 0.8 eV too deep, which for Zn in Ga₂O₃ was 108% of the measured depth. Formation energies were checked only for 8 interstitial 3d metals in Si, and were 0.43 eV (16%) from measured ones on average, and mostly too low.", "formation_energies": "They are VASP's, all raised by 0.06 eV, which is our DFT code's difference from it on single points at a charge of −1, each with its own elements. That is because VASP's PAW files here are lighter."}, "values": {"host_band_gap_in_HSE06_eV": 1.57, "stable_charges": [0, -1], "further_charges_may_be_stable": true, "transition_levels": [{"charges": "0/-1", "rests_on": "the carrier's orbital in the distorted cell without it, which avoids self-interaction", "above_valence_band_eV": 0.52, "below_conduction_band_eV": 1.06}], "formation_energy_with_fermi_level_at_valence_band_top_eV": {"0": 0.65, "-1": 1.16}, "formation_energy_with_fermi_level_in_mid_gap_eV": 0.38, "growth_for_these_energies": {"favours_the_defect": "most", "chemical_potentials_from_elements_at_0_K_eV": {"Cu": -0.14, "Cd": -1.03}, "in_equilibrium_with": ["elemental Te", "solid Cu₅Te₄ from our own calculations"]}, "unpaired_electrons": {"0": 1, "-1": 0}}, "bader_charges": {"method": "Bader's partition of r²SCAN+rVV10's density in our DFT code, on VASP's structures and spins, in units of e. They are usually much smaller than formal charges.", "by_the_cell's_charge": {"−1": {"guest": 0.24, "atom_that_it_replaces": 0.61, "nearest_neighbours": [{"element": "Te", "count": 4, "mean_charge": -0.57, "in_the_perfect_crystal": -0.61}]}}}, "second_code": {"method": "Our DFT code repeated the stable states in r²SCAN+rVV10 as single points on VASP's structures and spins, with its own PAW files and its own energies of the elements. It then searched each for a lower electronic state, with the spin free and the atoms held. The structures, the band edges, any change in a larger supercell and any hydrogen-like estimate are taken from the first calculation, so those aren't checked. For a localised carrier only the closed shell at its structure was repeated, since its energy is taken from that.", "levels_above_valence_band": {"(0/−1)": {"VASP_eV": 0.52, "dft_eV": 0.52, "difference_as_percent_of_the_gap": 0.4}}, "formation_energy_from_the_elements_in_mid_gap": {"VASP_eV": 1.21, "dft_eV": 1.27, "difference_as_percent": 5.0}, "search_by_charge": {"−1": "It found no state more than 0.05 eV lower."}}}, "HSE06": {"method": {"name": "HSE06 supercell at one k-point, with the atoms relaxed from where r²SCAN+rVV10 left them after a search in PBEsol, and corrected for its size, with r²SCAN+rVV10's changes of energy in a larger supercell of 128 atoms at four k-points", "program": "Our DFT code, after the semilocal runs in VASP 6.6.1, with our own scripts for the search, the relaxations and the size correction", "known_error": "As it's run here, against 45 measured levels of 3d metals on a site (19 in Si or Ge), this method was 0.18 eV off on average, or 16% of the gap (101% at worst), where guessing mid-gap is 24% off. Any that it didn't find in the gap (7) count as at its edge. That missed our pass mark, since it often mistook the change from one guest to another. As it's run here, 30 levels of 3d metals were 0.18 eV from measured ones on average, or 21% of their mean depth. Any that it didn't find in the gap (5) count as at its edge. The tests of the method as it's run here weren't blind: the calculation, and our rules for which values count, were refined after results on those cases had been seen, though nothing was fitted to them. It usually binds a localised hole less deeply than the study in r²SCAN does."}, "values": {"host_band_gap_eV": 1.58, "stable_charges": [0, -1], "further_charges_may_be_stable": true, "transition_levels": [{"charges": "0/-1", "above_valence_band_eV": 0.25, "below_conduction_band_eV": 1.33}], "capture_of_a_carrier": {"charge_before": 0, "captures": "electron", "zero_phonon_line_eV": 1.33, "relaxation_energy_eV": 0.13, "mean_phonon_energy_meV": null, "huang_rhys_factor": null, "classical_barrier_to_nonradiative_capture_eV": null, "emission_peak_if_radiative_eV": 1.2}}}, "DD-RSH-CAM": {"method": {"name": "DD-RSH-CAM supercell at one k-point, with the atoms relaxed from where r²SCAN+rVV10 left them after a search in PBEsol, and corrected for its size, with r²SCAN+rVV10's changes of energy in a larger supercell of 128 atoms at four k-points", "program": "Our DFT code, after the semilocal runs in VASP 6.6.1, with our own scripts for the search, the relaxations and the size correction", "known_error": "As it's run here, against 42 measured levels of 3d metals on a site (19 in Si or Ge), this method was 0.23 eV off on average, or 19% of the gap (89% at worst), where guessing mid-gap is 24% off. Any that it didn't find in the gap (7) count as at its edge. That missed our pass mark, since it often mistook the change from one guest to another. It gave no value for 3 more. As it's run here, 27 levels of 3d metals were 0.44 eV from measured ones on average, or 51% of their mean depth. We count that as a miss. Any that it didn't find in the gap (7) count as at its edge. It gave no value for 3 more, which may be the harder ones. The tests of the method as it's run here weren't blind: the calculation, and our rules for which values count, were refined after results on those cases had been seen, though nothing was fitted to them. Localised holes have come out over 1 eV too deep, which for Li in MgO is over 150% of the measured depth."}, "values": {"host_band_gap_eV": 1.96, "stable_charges": [0, -1], "further_charges_may_be_stable": true, "transition_levels": [{"charges": "0/-1", "above_valence_band_eV": 0.76, "below_conduction_band_eV": 1.21}]}}}, "formation_energy_from_the_elements_in_mid_gap": {"about": "The guest comes from its element at 0 K, and any atom that it replaces returns to its own, so no compound limits their chemical potentials. The Fermi level is in the middle of HSE06's gap, and each method has its own lowest charge there. The elements have r²SCAN's structures and magnetic orders in each method, but for weak moments and moves worth under 0.05 eV, and any change that r²SCAN found in a larger supercell is added in each. Unless it's noted otherwise, the r²SCAN and rev-vdW-DF2 values are VASP's, shifted by our DFT code's difference from it on single points in r²SCAN. The HSE06 value comes from the same code and supercells as its levels, with no dispersion forces. The rev-vdW-DF2 value comes from single points in VASP on r²SCAN's structures and spins, at each charge within 0.5 eV of the lowest in r²SCAN. HSE06's and rev-vdW-DF2's formation energies haven't been checked against measurements.", "r²SCAN+rVV10": {"program": "VASP, shifted towards our DFT code", "charge": -1, "energy_eV": 1.27}, "HSE06": {"program": "our DFT code", "charge": -1, "energy_eV": 0.97, "by_charge_with_fermi_level_at_valence_band_top_eV": {"0": 1.52, "−1": 1.76}}, "rev-vdW-DF2": {"program": "VASP, shifted towards our DFT code", "charge": -1, "energy_eV": 0.97}, "agreement": {"on_the_sign": "they agree", "spread_eV": 0.3, "spread_as_percent_of_the_mean_size": 28}}, "explaining_quantities": {"about": "These are for the first supercell, and the charges that came out stable, except those whose energy is only an estimate. Each functional relaxes from the last one's structure, and stops once it's predicted to gain under 8 meV more (16 in r²SCAN, after its first step), so distances may be a few hundredths of an Å off its own minimum, or still the last one's. One k-point can split bonds that should be equal, by as much as 6% for a soft centre in a narrow gap, and so a splitting of that size doesn't show a real distortion. A guest's move off its site may be false too. Orbitals are Kohn–Sham ones at the supercell's one k-point, which misses the band edges, and count from that functional's own valence-band top with no correction for the cell's charge, so they aren't transition levels. The nearest atoms needn't all be bonded.", "host_band_edges_on_r²SCAN+rVV10's_structure_with_the_mean_potentials_aligned": {"r²SCAN+rVV10": {"valence_band_top_eV": 0.0, "conduction_band_bottom_eV": 1.17}, "HSE06": {"valence_band_top_eV": -0.25, "conduction_band_bottom_eV": 1.32}}, "host_static_permittivity_in_r²SCAN_principal_values": [10.4, 10.4, 10.4], "r²SCAN+rVV10": {"moments_and_shares": "within VASP's atomic spheres", "nearest_atoms_of_the_replaced_atom_Å": {"Te": [2.81, 2.82, 2.83, 2.83]}, "by_charge": {"0": {"nearest_atoms_Å": {"Te": [2.61, 2.62, 2.62, 2.62]}, "guest_off_its_site_Å": 0.01, "largest_move_of_a_host_atom_Å": 0.21, "percent_of_the_trapped_carrier_on_the_guest": 45}, "-1": {"no_atom_moved_in_this_functional": true, "nearest_atoms_Å": {"Te": [2.58, 2.59, 2.61, 2.61]}, "guest_off_its_site_Å": 0.02, "largest_move_of_a_host_atom_Å": 0.25, "the_cell's_moment_μB": 0, "highest_filled_orbital": {"eV": 0.24, "percent_on_the_guest": 38}, "lowest_empty_orbital": {"eV": 2.15, "percent_on_the_guest": 1}}}}, "HSE06": {"moments_and_shares": "Hirshfeld's and Voronoi's, in our DFT code", "nearest_atoms_of_the_replaced_atom_Å": {"Te": [2.81, 2.82, 2.83, 2.83]}, "by_charge": {"0": {"no_atom_moved_in_this_functional": true, "nearest_atoms_Å": {"Te": [2.61, 2.62, 2.62, 2.62]}, "guest_off_its_site_Å": 0.01, "largest_move_of_a_host_atom_Å": 0.21, "the_cell's_moment_μB": 1, "highest_filled_orbital": {"eV": -0.07, "percent_on_the_guest": 2}, "lowest_empty_orbital": {"eV": 0.34, "percent_on_the_guest": 19}}, "-1": {"nearest_atoms_Å": {"Te": [2.61, 2.62, 2.64, 2.64]}, "guest_off_its_site_Å": 0.03, "largest_move_of_a_host_atom_Å": 0.22, "the_cell's_moment_μB": 0, "highest_filled_orbital": {"eV": 0.08, "percent_on_the_guest": 11}, "lowest_empty_orbital": {"eV": 2.6, "percent_on_the_guest": 1}}}}, "DD-RSH-CAM": {"moments_and_shares": "Hirshfeld's and Voronoi's, in our DFT code", "nearest_atoms_of_the_replaced_atom_Å": {"Te": [2.81, 2.82, 2.83, 2.83]}, "by_charge": {"0": {"nearest_atoms_Å": {"Te": [2.68, 2.68, 2.7, 2.71]}, "guest_off_its_site_Å": 0.03, "largest_move_of_a_host_atom_Å": 0.14, "the_cell's_moment_μB": 1, "moment_on_the_guest_μB": 0.9, "highest_filled_orbital": {"eV": -0.11, "percent_on_the_guest": 0}, "lowest_empty_orbital": {"eV": 2.75, "percent_on_the_guest": 76}}, "-1": {"nearest_atoms_Å": {"Te": [2.63, 2.64, 2.66, 2.66]}, "guest_off_its_site_Å": 0.03, "largest_move_of_a_host_atom_Å": 0.21, "the_cell's_moment_μB": 0, "highest_filled_orbital": {"eV": 0.02, "percent_on_the_guest": 5}, "lowest_empty_orbital": {"eV": 2.99, "percent_on_the_guest": 1}}}}}, "structure": {"host": {"relaxed_in": "r²SCAN+rVV10", "relaxed_by": "our DFT code", "cell": {"a": 6.517}, "sites": [["Cd", "4a", 0, 0, 0], ["Te", "4c", 0.25, 0.25, 0.25]], "starting_structure": "a measured one from the Crystallography Open Database"}, "defect_in_r²SCAN+rVV10": {"supercell_vectors_Å": [[9.775, 0.0, -9.775], [0.0, 9.775, -9.775], [9.775, 9.775, 0.0]], "the_16_nearest_atoms_from_the_guest_by_charge_Å": {"0": [["Te", 1.5, 1.52, 1.51], ["Te", -1.5, 1.52, -1.51], ["Te", -1.49, -1.55, 1.5], ["Te", 1.5, -1.55, -1.5], ["Cd", -3.19, 0.02, 3.2], ["Cd", 3.2, 0.02, -3.2], ["Cd", -3.21, 0.07, -3.22], ["Cd", 3.21, 0.07, 3.21], ["Cd", -3.21, -3.22, 0.0], ["Cd", 3.22, -3.21, 0.0], ["Cd", 0.0, -3.22, 3.22], ["Cd", 0.01, -3.22, -3.22], ["Cd", -3.21, 3.25, -0.05], ["Cd", 3.22, 3.25, 0.05], ["Cd", 0.05, 3.25, 3.22], ["Cd", -0.04, 3.25, -3.22]], "-1": [["Te", 1.48, 1.51, 1.48], ["Te", -1.49, 1.51, -1.49], ["Te", 1.52, -1.49, -1.51], ["Te", -1.51, -1.49, 1.52], ["Cd", -3.21, -3.18, 0.06], ["Cd", 3.22, -3.18, -0.04], ["Cd", -3.2, 0.08, -3.2], ["Cd", 3.2, 0.09, 3.2], ["Cd", -0.05, -3.18, 3.22], ["Cd", 0.07, -3.19, -3.21], ["Cd", -0.05, 3.22, -3.2], ["Cd", 3.19, 3.23, 0.06], ["Cd", 3.22, -0.02, -3.21], ["Cd", 0.04, 3.23, 3.2], ["Cd", -3.21, -0.02, 3.21], ["Cd", -3.2, 3.23, -0.05]]}}}, "notes": {"on all the methods": ["Charges from +1 to −3 were calculated, in a supercell of 54 atoms whose images lie 13.8 Å apart. There, at one mean-value k-point, away from Γ, VASP relaxed 24 defect structures with PBEsol, and then, with r²SCAN+rVV10, the best at each charge that the defect held. A relaxation stops, often at its first step in the second functional, once it is predicted to gain under 4 meV more in the first or 8 meV in the second (16 after its first step), and that gain is counted. One that runs out of steps may have up to 50 meV left. The size correction (after Kumagai and Oba) uses a static permittivity of 10.4. Of the structures in PBEsol, 8 began from random distortions, at charges of 0 and −1. Where PBEsol left other forms near the best there, the lowest few were relaxed in r²SCAN+rVV10 too. That stage found no clearly lower state that is counted.", "Only the nearest neighbours are listed, so longer bonds may be left out.", "Every value leaves out spin–orbit coupling, which in r²SCAN+rVV10 narrows the host's gap by 0.26 eV (22%).", "The host was relaxed with its symmetry kept. On a coarser k-mesh that both codes took, VASP's gap with the supercell's PAW files differs from our DFT code's in HSE06 by −0.092 eV (−5.8%), and in DD-RSH-CAM by −0.060 eV (−3.1%). The conduction-band bottom is set by our DFT code's gap, so depths below it from VASP's cells would change by as much against VASP's own.", "DD-RSH-CAM's share of exact exchange comes from the electronic permittivity in r²SCAN, and wasn't made self-consistent. Fitted to the screening in the random-phase approximation on r²SCAN's bands, its inverse range is 1.14 Å⁻¹.", "The search can still miss a lower structure. In 91 settled defects of a random sample, twelve further random starting structures at each charge that they held lowered the least energy at some Fermi level by over 0.1 eV in 11, in r²SCAN's first supercell. The median of those falls was 0.4 eV (17% of the gap), and the largest 1.9 eV. Counting unstable charges too, 27 of 424 states fell by over 0.1 eV. This record's values include no such further random structures.", "To scale any error here, 0.1 eV is 6.3% of this crystal's gap in HSE06. The tests and other runs of ours that the methods' notes cite mostly used earlier builds of the programs."], "on r²SCAN+rVV10": ["Aligned by the mean electrostatic potential, HSE06's valence-band top lies 0.25 eV below r²SCAN+rVV10's, and its conduction-band bottom 0.15 eV above r²SCAN+rVV10's, whose gap is 1.17 eV with the supercell's settings. Unless it is said below, a deep level stays put while those edges move, so its depth changes by that edge's shift.", "With r²SCAN+rVV10, VASP also relaxed the states that are stable or nearly so in a larger supercell, of 128 atoms whose images lie 18.4 Å apart, and corrected them likewise. That changed their energies by +0.03 eV at 0, +0.03 eV at 0 with the hole trapped, +0.03 eV at 0 with the hole trapped in another way and −0.03 eV at −1. In that cell they and the perfect crystal were last relaxed with four k-points in place of one, which by itself changed their energies by up to 0.01 eV, except that a state with a trapped or a widely spread carrier kept one, and takes that change from a state without it. The results include those changes, while the structures and the relaxation that follows a capture are the first cell's. Any other charge takes the change of the nearest one that was repeated without a trapped carrier. Counting from the valence-band top, the first cell alone gave (0/−1) at 0.57 eV.", "At the level (0/−1) the hole is localised on a single Cu (one with 4 Te neighbours), though it is at the point of spreading. Its energy is taken from the orbital that it empties, in the distorted cell with that orbital filled, since r²SCAN would spread it out, and moves with the valence-band top from r²SCAN to HSE06. It isn't known whether the defect can turn positive, since no starting structure put a second hole into the first one's distortion.", "At a charge of −1, it has 4 Te at 2.58 to 2.61 Å, where Cd had 4 Te at 2.82 Å. At a charge of 0 the defect has the localised hole. 45% of its orbital is on one Cu, with 21% in all on two Te nearby. The Cu's 4 bonds to Te, of 2.58 to 2.61 Å, lengthen by 0.02 Å.", "The following capture's numbers are only for information, and aren't settled, since the carrier is loosely trapped, and in an earlier test in GaN such a one's emission came out 0.8 eV too low, or 23% of its gap. At a charge of 0 the defect can capture an electron from the conduction-band bottom, which frees 1.06 eV. The atoms then move, by 2.6 amu^½ Å in mass-weighted distance, and give 0.12 eV to phonons, so the emission peaks at 0.93 eV. Of that relaxation, 0.06 eV is the correction for the cell's size, mostly for the ions' polarisation beyond it. The motion and its forces are only those within the cell. They relax too little within the cell for the phonons' energy to be told from noise, but by a classical estimate the band is 0.19 eV wide at half its height at 300 K. As it came, that energy is 14 meV, for a Huang–Rhys factor of 8.7, which is only for information. The two states' parabolas cross 1.8 eV up, which is the classical barrier to capture without light. Any error in HSE06's gap passes into these energies.", "Where Cu has a partly filled d or f shell, its levels are less sure, since r²SCAN misplaces such a shell.", "With the Fermi level less than 0.41 eV below the conduction-band bottom its energy is below zero, so it would form until it had pushed the Fermi level back.", "In GaN, two holes that spread as far over their neighbours as this one still came out about 0.2 eV too deep, or 6% of its gap, in the larger supercell.", "The chemical potentials rest on energies at 0 K in r²SCAN+rVV10, by our DFT code, of the elements, the host and any competing phases, each relaxed within its symmetry and searched for lower magnetic states in small cells. Those phases were picked from lists of known and predicted crystals by earlier calculations and learned potentials' estimates, so one may have been missed. Unmeasured cells that seem to be only the host with a little of the guest weren't counted.", "The potentials depend on a compound of which our lists have no measured structure. If it isn't really so stable, the defect would usually cost less."], "on HSE06": ["Our DFT code then relaxed the perfect cell and four of the defect's structures in HSE06, on the same lattice but without dispersion forces. The perfect cell's atoms hardly moved. The valence-band top is the perfect cell's highest level, moved by HSE06's step from its k-point to the true top, and the gap of 1.6 eV is HSE06's by our DFT code.", "At each structure's end our DFT code searched for a lower electronic state, with the net spin free. The atoms were held in that search, so it can miss a state that is lower only once they have moved. For the states that count it found none more than 0.03 eV lower.", "With r²SCAN+rVV10, VASP also relaxed the states that are stable or nearly so in a larger supercell, of 128 atoms whose images lie 18.4 Å apart, and corrected them likewise. That changed their energies by +0.03 eV at 0 and −0.03 eV at −1. In that cell they and the perfect crystal were last relaxed with four k-points in place of one, which by itself changed their energies by up to 0.01 eV, except that a state with a trapped or a widely spread carrier kept one, and takes that change from a state without it. HSE06 wasn't run in that cell, and its energies at those charges are given the same changes. Any other charge takes the change of the nearest one that was repeated without a trapped carrier. Where its own hole is spread and not trapped, that state takes the change of the one without it.", "As the Fermi level rises through the gap, the defect's charge goes from 0 to −1. (0/−1) lies 0.25 eV above the valence-band top and 1.33 eV below the conduction-band bottom. No positive state was found to be stable in the gap (but no starting structure put a second hole into the first one's distortion).", "Counting from the valence-band top, the study from r²SCAN+rVV10's energies, in the same gap, has (0/−1) at 0.52 eV. That study's energy at a charge of 0 isn't plain r²SCAN's, whose self-interaction tends to spread a carrier. The trapped hole's energy is taken from its orbital, as calculated in the same structure without that carrier.", "At a charge of −1, it has 4 Te at 2.61 to 2.64 Å, where Cd had 4 Te at 2.82 Å. At a charge of 0, with one unpaired electron and 49% of the atoms' spin on one Cu and two Te, it has 4 Te at 2.62 Å, where Cd had 4 Te at 2.82 Å.", "The defect's own relaxation in HSE06 gained 0.00 eV at 0 and 0.01 eV at −1. With self-interaction taken out, the study in r²SCAN traps a hole 0.52 eV from the valence-band top, at a charge of 0. Methods can differ by half an eV or more on such a carrier, even on one structure.", "At a charge of 0 the defect can capture an electron from the conduction-band bottom, which frees 1.33 eV. The atoms then move, by 2.5 amu^½ Å in mass-weighted distance, and give 0.13 eV to phonons, so the emission peaks at 1.20 eV. Of that relaxation, 0.06 eV is the correction for the cell's size, mostly for the ions' polarisation beyond it. The motion and its forces are only those within the cell. They relax too little within the cell for the phonons' energy to be told from noise, but by a classical estimate the band is 0.19 eV wide at half its height at 300 K. As it came, that energy is 16 meV, for a Huang–Rhys factor of 8.1, which is only for information. The two states' parabolas cross 2.9 eV up, which is the classical barrier to capture without light. Any error in HSE06's gap passes into these energies. This isn't the light of a transition within Cu's own d or f shells, which wasn't calculated. With so little relaxation the barrier can't be told from noise either. This hybrid's light, as it's calculated here, wasn't checked against measurement. This capture's relaxation rests on one k-point in the first supercell, and has no usable check on more. ", "Where Cu has a partly filled d or f shell, its levels are less sure, since its starting structures and spins come from semilocal functionals, and a hybrid too can misplace such a shell.", "These further numbers aren't settled. A state at a charge of +1 isn't counted, since a carrier is held only weakly or loosely, and a distortion that wasn't calculated might trap it. If it is counted, then by HSE06's own states, at +1, 0 and −1, the uncounted state at a charge of +1 misses being stable by 0.20 eV. The energy of so spread a hole depends on the cell. At its one k-point, the perfect crystal's highest filled level lies 0.10 eV below the valence-band top, and the hole gains up to 0.07 eV by exchange with itself."], "on DD-RSH-CAM": ["Our DFT code then relaxed the perfect cell and four of the defect's structures in DD-RSH-CAM, on the same lattice but without dispersion forces. The perfect cell's atoms hardly moved. The valence-band top is the perfect cell's highest level, moved by DD-RSH-CAM's step from its k-point to the true top, and the gap of 2.0 eV is DD-RSH-CAM's by our DFT code. DD-RSH-CAM's share of exact exchange falls from 100% at short range to 13% at long range, which is the inverse of the crystal's electronic permittivity, and is half way between at 0.4 Å.", "At each structure's end our DFT code searched for a lower electronic state, with the net spin free. The atoms were held in that search, so it can miss a state that is lower only once they have moved. For the states that count it found none more than 0.03 eV lower.", "With r²SCAN+rVV10, VASP also relaxed the states that are stable or nearly so in a larger supercell, of 128 atoms whose images lie 18.4 Å apart, and corrected them likewise. That changed their energies by +0.03 eV at 0 and −0.03 eV at −1. In that cell they and the perfect crystal were last relaxed with four k-points in place of one, which by itself changed their energies by up to 0.01 eV, except that a state with a trapped or a widely spread carrier kept one, and takes that change from a state without it. DD-RSH-CAM wasn't run in that cell, and its energies at those charges are given the same changes. Any other charge takes the change of the nearest one that was repeated without a trapped carrier. Where its own hole is spread and not trapped, that state takes the change of the one without it.", "No positive state was found to be stable in the gap (but no starting structure put a second hole into the first one's distortion).", "Counting from the valence-band top, the study from r²SCAN+rVV10's energies, in HSE06's gap of 1.6 eV, has (0/−1) at 0.52 eV. That puts (0/−1) 1.06 eV below HSE06's conduction-band bottom. That study's energy at a charge of 0 isn't plain r²SCAN's, whose self-interaction tends to spread a carrier. The trapped hole's energy is taken from its orbital, as calculated in the same structure without that carrier.", "At a charge of −1, it has 4 Te at 2.63 to 2.66 Å, where Cd had 4 Te at 2.82 Å. At a charge of 0, with one unpaired electron and 90% of the atoms' spin on one Cu, it has 4 Te at 2.68 to 2.71 Å, where Cd had 4 Te at 2.82 Å.", "In DD-RSH-CAM some of the charge is in a band at a charge of +1, so that state is left out.", "The defect's own relaxation in DD-RSH-CAM gained 0.08 eV at 0 and 0.04 eV at −1. With self-interaction taken out, the study in r²SCAN traps a hole 0.52 eV from the valence-band top, at a charge of 0. Methods can differ by half an eV or more on such a carrier, even on one structure.", "The atoms then move, by 3.4 amu^½ Å in mass-weighted distance, and give 0.21 eV to phonons, so the emission peaks at 1.00 eV. Of that relaxation, 0.07 eV is the correction for the cell's size, mostly for the ions' polarisation beyond it. The motion and its forces are only those within the cell. By the forces that set off that motion, the phonons' mean energy is 14 meV, and so the Huang–Rhys factor is 15. That makes the band 0.13 eV wide at half its height in the cold, and 0.25 eV at 300 K. The two states' parabolas cross 1.2 eV up, which is the classical barrier to capture without light. Any error in DD-RSH-CAM's gap passes into these energies. Stiff modes rule the phonons' mean energy, so the Huang–Rhys factor is a lower bound. This isn't the light of a transition within Cu's own d or f shells, which wasn't calculated. This hybrid's light, as it's calculated here, wasn't checked against measurement. This capture's relaxation rests on one k-point in the first supercell, and has no usable check on more. ", "Where Cu has a partly filled d or f shell, its levels are less sure, since its starting structures and spins come from semilocal functionals, and a hybrid too can misplace such a shell."]}, "run_times": ["HSE06 single point, with a search for lower states, in our DFT code, 2 runs (54 atoms): 14 to 20 s each on one H200.", "HSE06 relaxation, with a search for lower states, in our DFT code, 5 runs (54 atoms): 15 to 42 s each on one H200.", "HSE06 band edges of the host in our DFT code (2 atoms): 6 s on 16 vCPUs (AMD EPYC).", "DD-RSH-CAM single point, with a search for lower states, in our DFT code, 2 runs (54 atoms): 20 to 27 s each on one H200.", "DD-RSH-CAM relaxation, with a search for lower states, in our DFT code, 4 runs (54 atoms): 17 to 159 s each on one H200.", "DD-RSH-CAM band edges of the host in our DFT code (2 atoms): 8 s on 16 vCPUs (AMD EPYC).", "DD-RSH-CAM relaxation, with a search for lower states, in our DFT code (54 atoms): 196 s on one H100.", "HSE06 single point of a reference in our DFT code, 2 runs (1 to 2 atoms): 14 to 22 s each on 8 vCPUs (AMD EPYC).", "r²SCAN+rVV10 single point, with a search for lower states, in our DFT code, 3 runs (54 atoms): 51 to 76 s each on 8 vCPUs (AMD EPYC).", "r²SCAN+rVV10 single point of a reference in our DFT code, 2 runs (1 to 2 atoms): 3 to 4 s each on 8 vCPUs (AMD EPYC)."]}